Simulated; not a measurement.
{"property": "binding of a point defect to a dislocation", "host": "Ge", "host_structure": "diamond-cubic", "dislocation": "perfect screw dislocation", "burgers_vector": "1/2⟨110⟩, 4.02 Å long", "line": "⟨110⟩", "form": "glide set, reconstructed with a double period, which in r²SCAN lies 0.06 eV/Å above the lowest form found", "defect": "Mn in place of Ge", "series": ["Substitutes for Ge, and its vacancy, at the perfect screw dislocation (glide set) in Ge, by defect", "Mn in place of Ge at the dislocations of Ge, by dislocation", "Substitutional Mn at the perfect screw dislocation (glide set) in diamond-cubic elements, by host"], "definition": "The defect's energy in the perfect crystal less that at its best place found at the core, each over the same cell without it, so that a positive value means attraction. The defect is defined by the atoms added and removed, and may take any shape. The main value has the Fermi level 48% of the way up each method's own gap, which is about as near to the middle as the clean cores stay neutral in HSE06, and on each side the charge that HSE06 makes stable there, among those found. The cores' own bands keep their filling.", "cell": "A periodic cell of 576 atoms, 16.1 Å long along the line, has two straight dislocations of opposite sign. Each lies 20 Å from the nearest other, and the cell was strained to cancel its mean stress, except along the line. They were begun undissociated, and the cell is too small for widely split partials. One dislocation takes the defect.", "method": "Plane-wave PAW DFT in our DFT code, at 0 K, with no vibrations or spin–orbit coupling. Every run has a cutoff of 330 eV (the middle of its fade, and below the program's default for many elements), with our DFT code's larger frozen core for Ge, and Gaussian smearing of 0.01 eV. r²SCAN relaxed the structures, at its own lattice. The values in HSE06 and a dielectric-dependent r²SCAN hybrid (5.6% exact exchange, which is 1/ε∞ in r²SCAN) are single points on those. Each supercell's energy follows our DFT code's search for lower electronic states, magnetic ones included. The reference is a perfect supercell of 576 atoms with the same length along the line. Forces are under 0.02 eV/Å, at the k-point (¼, ¼, ¼). Charged cells have Kumagai and Oba's correction, with r²SCAN's static permittivity (a mean of 17.7), and the two cells are aligned by the potential at the atoms farthest from the cores. A charge counts only where our own test finds its carriers bound to the defect, and not spread through the cell or along a core. A carrier that only a hybrid's own relaxation would trap is missed.", "search": "At the core the learned potential PET-OMat made 63 relaxations, from unlike sites and from random leaps. At each charge of the main search another learned potential relaxed 43 starts. DFT relaxed 14 structures: the lowest of those and some sites picked for their strain or bonding, and at other charges its own lowest and some with a bond opened. The perfect crystal was searched likewise, with 5 in DFT.", "known_errors": "This kind of calculation missed its small check against measurements. In Si, r²SCAN binds neutral O 44% and neutral B 90% more strongly than measured, and neutral Au 53% more weakly, though measurements average over sites. A weaker check of sites, mostly against images of nitride alloys, passed with 9 of 10: in eight cases in GaN, AlN and diamond (four from one experiment) r²SCAN puts the solute on the observed side of the core, as its size alone would, and in GaN it picks the dislocation that gathers more Al, but not the one that gathers more Mg. Binding energies in other hosts, and the charge levels, are unchecked. In 15 repeats, a cell with 1.8 times the atoms changed r²SCAN's binding by 0.025 eV (3%) on average, and by up to 0.08 eV (20%) for a charged dopant in GaAs. In 5, a longer line changed it by 0.016 eV (1%) on average. In 29 random cases, two searches from different seeds, one twice as wide and neither with exchanges of atoms, gave main values within 0.05 eV in 25. For a vacancy and an interstitial in SiC they differed by 0.6 and 0.7 eV (19 and 66%). In 6 cases the energy at some charge differed by over 0.1 eV, so the other charges and the levels are less sure. On 67 bindings in 14 semiconductors, r²SCAN in VASP differed by 0.024 eV (2%) on average, and at most by 0.18 eV (43%), for Cu in InP. That leaves out five in which VASP ended in another spin state, and those in which it gave no value. In 58 tests of r²SCAN, PBEsol and RPBE on small cells, these settings gave forces within 0.5% of those at 600 eV with the default cores.", "doubts": ["Some of these results are doubtful; see the notes after them."], "charge": {"at_the_core": -1, "in_the_perfect_crystal": -2}, "binding_energy_eV": {"r²SCAN": 1.14, "HSE06": 1.1, "dielectric-dependent r²SCAN hybrid": 1.12}, "agreement": "All find attraction. They span 0.04 eV, or 4% of their mean size.", "by_charge": {"+1": {"r²SCAN at the core": "leaves holes in a band", "r²SCAN in the perfect crystal": "4 Ge at 2.45–2.46 Å, 2.0 μB"}, "0": {"r²SCAN at the core": "4 Ge at 2.49–2.51 Å, 3.0 μB", "r²SCAN in the perfect crystal": "4 Ge at 2.44–2.46 Å, 3.0 μB", "binding_eV": {"r²SCAN": 1.02, "HSE06": 1.2}}, "−1": {"r²SCAN at the core": "4 Ge at 2.47–2.51 Å, 4.0 μB", "r²SCAN in the perfect crystal": "4 Ge at 2.44–2.45 Å, 4.0 μB", "binding_eV": {"r²SCAN": 1.02, "HSE06": 1.14}}, "−2": {"r²SCAN at the core": "not calculated", "r²SCAN in the perfect crystal": "4 Ge at 2.44 Å, 5.0 μB"}}, "charge_levels": {"about": "Transitions between the charges that count, in eV above the perfect crystal's valence edge, so with no shallow, hydrogen-like ones. HSE06 has only the charges that r²SCAN makes stable in or near its gap, at the core or in the crystal. The core's are given only within the window in which the clean core stays neutral, as judged by the clean array's bands and by opening a bond to trap two carriers.", "r²SCAN": {"crystal's_gap": 0.34, "in_the_perfect_crystal": {"0/−1": 0.13, "−1/−2": 0.29}, "window": [0.05, 0.15], "at_the_core": "none found", "binding_eV_with_the_Fermi_level_at_the_window's_ends": [1.02, 1.02]}, "HSE06": {"crystal's_gap": 0.77, "in_the_perfect_crystal": {"+1/0": 0.0, "0/−1": 0.16, "−1/−2": 0.33}, "window": [0.17, 0.42], "at_the_core": {"0/−1": 0.23}, "binding_eV_with_the_Fermi_level_at_the_window's_ends": [1.2, 1.05]}}, "by_place": {"about": "r²SCAN's binding at each unlike place that it relaxed, with the charge 0 there and in the perfect crystal. It leaves out 3 where the defect didn't hold that charge or the other dislocation changed, which may be lower.", "columns": ["x from the core's middle (Å)", "y", "the clean site's volume (% over the crystal's)", "nearest atoms", "binding (eV)"], "rows": [[-2.8, -0.4, 5.4, "4 Ge at 2.49–2.51 Å", 1.02], [0.6, -2.8, 5.5, "4 Ge at 2.48–2.51 Å", 0.99], [0.8, -0.4, 5.5, "4 Ge at 2.45–2.58 Å", 0.86], [-3.9, 0.5, -3.3, "5 Ge at 2.40–2.98 Å", 0.6], [-9.7, -10.3, 0.3, "4 Ge at 2.45–2.46 Å", 0.09, "between the dislocations"]]}, "structures_in_r²SCAN": {"about": "Of the main states. Atoms are given in Å from the guest, with z along the line, and at the core y normal to {111}. The crystal's nearest neighbours are 2.46 Å apart. A Löwdin charge depends on its basis, and suits only a comparison of the two places.", "clean_core": {"period_ang": 8.03, "in_8.03_ang_of_line": {"rings_of_3_4_5_or_7_atoms": {"5": 4, "7": 8}, "atoms_without_their_four_usual_neighbours": {}}, "shortest_and_longest_bonds_ang": {"Ge–Ge": [2.4, 2.64]}, "least_and_greatest_bond_angle_deg": [92, 126]}, "at_the_core": {"ang_from_the_core's_middle": 2.9, "clean_site's_Voronoi_volume_percent_over_the_crystal's": 5.4, "clean_site's_neighbours": {"Ge": 4}, "electron's_potential_energy_at_the_clean_site_over_the_far_atoms'_eV": 0.01, "nearest_atoms": "4 Ge at 2.47–2.51 Å", "ang_off_its_site": 0.11, "host_atoms_that_moved_over_0.3_bonds": 0, "Lowdin_charge_e": 0.98, "moment_added_to_the_cell_muB": 4.0, "guest's_Hirshfeld_moment_muB": 3.97, "charge_correction_eV": 0.03, "atoms": ["Mn 0.00 0.00 0.00", "Ge -1.28 0.72 1.98", "Ge -1.29 1.02 -1.87", "Ge 2.00 0.95 -1.15", "Ge 0.08 -2.33 0.93", "Ge 1.22 -3.17 -1.05", "Ge 3.65 -0.11 0.39", "Ge -0.19 0.10 -3.84", "Ge -1.34 3.22 1.70", "Ge -2.23 -3.21 0.62", "Ge 0.03 -2.34 -3.24", "Ge -3.56 0.07 -1.83", "Ge 2.15 3.35 -0.71", "Ge -0.24 0.01 4.16", "Ge -3.60 0.01 2.20", "Ge 2.06 1.01 -3.70", "Ge -1.35 3.42 -2.33", "Ge 3.56 -2.46 -0.49", "Ge 0.98 4.03 1.42"]}, "in_the_perfect_crystal": {"nearest_atoms": "4 Ge at 2.44 Å", "ang_off_its_site": 0.0, "host_atoms_that_moved_over_0.3_bonds": 0, "Lowdin_charge_e": 1.01, "moment_added_to_the_cell_muB": 5.0, "guest's_Hirshfeld_moment_muB": 4.19, "charge_correction_eV": 0.16, "atoms": ["Mn 0.00 0.00 0.00", "Ge 1.16 -0.82 -1.98", "Ge 1.16 -0.82 1.98", "Ge -2.30 -0.82 0.00", "Ge 0.00 2.44 0.00", "Ge 0.04 -0.03 4.00", "Ge 0.04 -0.02 -4.00", "Ge -1.14 3.30 1.98", "Ge -3.49 -0.03 1.98", "Ge -2.35 -3.26 0.00", "Ge -3.49 -0.02 -1.98", "Ge 2.29 3.30 0.00", "Ge -1.14 3.30 -1.98", "Ge 1.18 -3.26 -2.03", "Ge 3.47 -0.03 2.04", "Ge 1.18 -3.26 2.04", "Ge 3.47 -0.03 -2.04"]}}, "notes_on_the_results": {"doubts": ["In r²SCAN the clean cell would itself take up charge at that Fermi level, so the neutral line isn't the true reference there.", "Our DFT code warned of gap_may_close in HSE06 and the dielectric-dependent r²SCAN hybrid."]}, "run_times": ["r²SCAN relaxation of the host alone in the dipole's cell, with a search for lower electronic states, in our DFT code (576 atoms): 391 s on 32 vCPUs (AMD EPYC).", "a search of a defect's sites and shapes, with the learned potential PET-OMat, 2 runs (576 atoms): 246 to 288 s each on 16 vCPUs (AMD EPYC).", "r²SCAN relaxation of the defect in the dipole's cell, with a search for lower electronic states, in our DFT code, 14 runs (576 atoms): 48 to 95 s each on one H100.", "relaxations with a learned potential, and not DFT, 7 runs (576 atoms): 5 to 9 s each on one shared H100.", "HSE06 single point of the defect in the dipole's cell, with a search for lower electronic states, in our DFT code, 2 runs (576 atoms): 70 to 111 s each on one H100.", "HSE06 single point of the host alone in the dipole's cell, with a search for lower electronic states, in our DFT code (576 atoms): 47 s on one H200.", "r²SCAN relaxation of carriers that the clean core traps, in the dipole's cell, with a search for lower electronic states, in our DFT code, 2 runs (576 atoms): 489 to 642 s each on 32 vCPUs (AMD EPYC).", "dielectric-dependent r²SCAN hybrid single point of the defect in the dipole's cell, with a search for lower electronic states, in our DFT code (576 atoms): 193 s on one H100.", "dielectric-dependent r²SCAN hybrid single point of the host alone in the dipole's cell, with a search for lower electronic states, in our DFT code (576 atoms): 63 s on one H100.", "r²SCAN relaxation of the host alone in the perfect supercell, with a search for lower electronic states, in our DFT code (576 atoms): 359 s on 32 vCPUs (AMD EPYC).", "r²SCAN relaxation of the defect in the perfect supercell, with a search for lower electronic states, in our DFT code, 5 runs (576 atoms): 49 to 90 s each on one H100.", "HSE06 single point of the defect in the perfect supercell, with a search for lower electronic states, in our DFT code, 4 runs (576 atoms): 81 to 157 s each on one H100.", "HSE06 single point of the host alone in the perfect supercell, with a search for lower electronic states, in our DFT code (576 atoms): 46 s on one H200.", "dielectric-dependent r²SCAN hybrid single point of the defect in the perfect supercell, with a search for lower electronic states, in our DFT code (576 atoms): 177 s on one H100.", "dielectric-dependent r²SCAN hybrid single point of the host alone in the perfect supercell, with a search for lower electronic states, in our DFT code (576 atoms): 62 s on one H200."]}